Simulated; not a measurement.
{"formula": "K2CeAs2O6", "space_group": "P-3m1", "property": "electric field gradients and quadrupole couplings", "method": {"name": "r²SCAN", "program": "dft", "known_error": "In our tests on 74 crystals, 83 quadrupole couplings of various elements lay typically 10% from the measured ones, and within 25% four times in five, though small ones can be far off."}, "notes": ["The gradients are for atoms at rest. Vzz is the tensor's principal value of largest size. A coupling is the size of eQVzz/h, for the isotope's tabulated quadrupole moment Q (Stone, IAEA, INDC(NDS)-0833, 2021).", "Spin–orbit coupling is left out, which can move the gradients at and beside Ce. In our tests it moved some heavy elements' by next to nothing, and Bi's in Bi₂Se₃ by over half.", "The remaining notes are on the crystal's structure and ground state.", "The gap in r²SCAN is typically 20 to 30% too narrow, by our tests."], "structure": {"cell": {"a": 5.938, "c": 6.94}, "sites": [["K", "2d", "1/3", "2/3", 0.184], ["Ce", "1a", 0, 0, 0], ["As", "2d", "1/3", "2/3", 0.7027], ["O", "6i", 0.1826, 0.8174, 0.8238]], "relaxed_in": "r²SCAN", "starting_structure": "a calculated one from the Alexandria database"}, "values": {"sites": {"K": {"Vzz_1e21_V_per_m2": 0.8, "asymmetry": 0.01, "isotope": "39K", "quadrupole_coupling_size_MHz": 1.16, "highest_NQR_line_MHz": 0.58}, "Ce": {"Vzz_1e21_V_per_m2": 6.54, "asymmetry": 0.0}, "As": {"Vzz_1e21_V_per_m2": -24.5, "asymmetry": 0.0, "Vzz_axis": "along c", "isotope": "75As", "quadrupole_coupling_size_MHz": 185, "highest_NQR_line_MHz": 92.3}, "O": {"Vzz_1e21_V_per_m2": 9.29, "asymmetry": 0.12, "isotope": "17O", "quadrupole_coupling_size_MHz": 5.75, "highest_NQR_line_MHz": 1.72}}}, "ground_state": {"method": "r²SCAN", "program": "dft", "energy_above_hull_meV_per_atom": 34, "magnetic_order": "none"}, "notes_on_the_results": {"notes": ["By Löwdin's projections, As's p orbital along the axis of Vzz holds 1.07 electrons, and the two across it 0.61 each on average. These counts move charge from anions to cations, so they compare only between sites with like neighbours, and to about 0.03 electron. In our tests such counts followed large changes of a gradient, but not always those of about 10%.", "The remaining notes are on the crystal's structure and ground state.", "The crystal's relaxation began in space group C2/m with 11 atoms in the primitive cell, and ended within 0.03 Å of the higher symmetry of space group P-3m1."]}, "run_times": {"this_property": ["r²SCAN single point with electric field gradients (11 atoms, 180 k-points): 31 s on 4 vCPUs (Intel Xeon).", "r²SCAN single point (11 atoms, 180 k-points): 26 s on 4 vCPUs (Intel Xeon).", "Together these used 3.8 vCPU-minutes."]}}